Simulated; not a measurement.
{"formula": "CaH2", "space_group": "Pnma", "property": "electric field gradients and quadrupole couplings", "method": {"name": "r²SCAN", "program": "our DFT code", "known_error": "In our tests on 74 crystals, 83 quadrupole couplings of various elements lay typically 10% from the measured ones, and within 25% four times in five, though small ones can be far off."}, "notes": ["The gradients are for atoms at rest. Vzz is the tensor's principal value of largest size. A coupling is the size of eQVzz/h, for the isotope's tabulated quadrupole moment Q (Stone, IAEA, INDC(NDS)-0833, 2021). A site's number counts its element's sites in the structure's order.", "Our tests had no ²H.", "The remaining notes are on the crystal's structure and ground state.", "The gap in r²SCAN is typically 20 to 30% too narrow, by our tests."], "caution": "Some of these results are doubtful; see the notes after them.", "values": {"sites": {"Ca": {"Vzz_1e21_V_per_m2": 1.17, "asymmetry": 0.93, "Vzz_axis": "at 88° to the line to its nearest atom, an H", "isotope": "43Ca", "quadrupole_coupling_size_MHz": 1.16, "highest_NQR_line_MHz": 0.225}, "H1": {"Vzz_1e21_V_per_m2": 0.088, "asymmetry": 0.73, "isotope": "2H", "quadrupole_coupling_size_MHz": 0.0061, "highest_NQR_line_MHz": 0.0057}, "H2": {"Vzz_1e21_V_per_m2": -0.045, "asymmetry": 0.05, "isotope": "2H", "quadrupole_coupling_size_MHz": 0.0031, "highest_NQR_line_MHz": 0.0024}}}, "structure": {"cell": {"a": 5.888, "b": 3.555, "c": 6.759}, "sites": [["Ca", "4c", 0.2392, 0.25, 0.1111], ["H", "4c", 0.3557, 0.25, 0.4278], ["H", "4c", 0.4737, 0.25, 0.8238]], "relaxed_in": "r²SCAN", "starting_structure": "a measured one from the Crystallography Open Database"}, "measured": ["The measured quadrupole coupling of its Ca atoms is 1.2 ± 0.1 MHz, for ⁴³Ca, by solid-state nuclear magnetic resonance, on a powder (Widdifield et al., Physical Chemistry Chemical Physics, 2014).", "The measured asymmetry of the field gradient of its Ca atoms is 0.7 ± 0.2, by solid-state nuclear magnetic resonance, on a powder (Widdifield et al., Physical Chemistry Chemical Physics, 2014)."], "ground_state": {"method": "r²SCAN", "program": "our DFT code", "energy_above_hull_meV_per_atom": 0, "magnetic_order": "none"}, "notes_on_the_results": {"notes": ["Where the asymmetry is near 1, Vzz's sign and axis say little.", "The remaining notes are on the crystal's structure and ground state.", "Only estimates put some other structures of this formula higher, so one may still be lower. They rest partly on a stored DFT result in VASP's r²SCAN, shifted by a fit to the scale of our DFT code's r²SCAN, and partly on a structure that a learned potential relaxed, and DFT didn't."]}, "run_times": {"this_property": ["Our DFT code, r²SCAN single point with electric field gradients (12 atoms, 280 k-points): 5 s on 4 vCPUs (AMD EPYC)."]}}